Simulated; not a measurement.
{"property": "XPS core-level shifts at a defect", "host": "tetragonal SrTiO₃", "formula": "SrTiO3", "space_group": "I4/mcm", "defect": "a vacancy of Sr next to an interstitial H", "symbol": "v_Sr–H_i(-1)", "charge": -1, "series": ["Core-level shifts of the host's atoms around an interstitial guest next to a vacancy of Sr in tetragonal SrTiO₃"], "method": "Every value is calculated by DFT, and not measured, in the plane-wave PAW program VASP 6.6.1. The cell has 130 sites, on a lattice from r²SCAN in our DFT code, with one mean-value k-point, a cutoff of 410 eV and the PAW files H, O, Sr_sv and Ti_sv. The start is the lowest state of this charge in an earlier search of many sites, shapes and spins, in r²SCAN and HSE06. Its relaxation is in the meta-GGA r²SCAN, as a closed shell. That state's bonds, charges and core levels are used to choose at most three atoms, within 5.5 Å of the defect. On that structure, r²SCAN, the screened hybrid HSE06 and the GGA PBEsol give each one's binding energy as the difference of two total energies (ΔSCF), without and with a whole core hole. Its electron leaves the cell, the valence electrons relax, and the atoms and the other core electrons are held. The hole has no spin, and there is no spin–orbit coupling. Such an energy holds a constant of the PAW file, so only its shift is given, from a reference in the same supercell. Our own code aligns each cell with the perfect one by its far atoms' core levels, and takes out the potential of a charged defect's images, as Kumagai and Oba's point charges (Phys. Rev. B 89, 195205) in the crystal's calculated static permittivity. Bader charges are from critic2, with the smooth valence density summed in the whole density's basins, so they can differ from all-electron ones. The warm-ups start from neutral atoms' density, which in a charged cell draws a harmless warning from VASP's mixer (BRMIX).", "definitions": "A positive shift is to a higher binding energy. It's that between two peaks of one sample, with one Fermi level, in the limit of few defects. A defect that moves the Fermi level also moves all the peaks together, which isn't counted. A charged defect's own potential is counted, with no screening by free carriers or by a nearby defect of the other sign. The initial-state part is from the Kohn–Sham core level in the ground state, and the screening part is the rest, which is negative where the electrons screen the hole better than at the reference. The final state is the one that an SCF with a closed shell reached, and there are no satellites, widths or intensities. Few atoms lie beside a dilute defect, so a shift doesn't show that its peak could be seen. A small v is a vacancy.", "lab_check": "This method missed its lab check, whose mark was a mean miss of 25%. On 36 shifts of a host's atom with one or two known bonds changed, r²SCAN's mean miss was 0.63 eV, or 56% of the measured shifts' mean size (59% in HSE06 and 52% in PBEsol). Of the 34 that were measured at 0.3 eV or more, it gave 33 the right sign and 1 almost no shift, but it gave the smaller shift of Si–H in silicon the wrong sign. All are lines of O, C, Si, Ge or As, so no metal's line was checked, and none was measured at a lone defect in a bulk crystal. They are of the same bond at a surface, at an interface or in a film, where its strain, screening and charge differ. Our shift was too large in 13 of the 14 where our defect was charged (mostly O–H), and too small in 15 of the 22 where it was neutral. On 6 shifts between two forms of a guest, mostly in heavily doped or implanted samples, r²SCAN's mean miss was 2.55 eV (89%), with every sign right. Most of that miss is from two shifts in SiO₂ between forms of opposite charge, which it made about 2.5 times too large.", "known_error": "In our tests in r²SCAN, a cell about twice as large moved 35 shifts at 16 charged defects by a mean 0.02 eV (1.5% of their mean size) and at most 0.08, and 12 shifts at 6 neutral ones by a mean 0.04 eV (6%) and at most 0.15, at a deep defect in silicon. A cutoff of 600 eV with harder PAW files for the light elements moved 20 shifts by a mean 0.01 eV (0.7%). Like atoms' core levels in the perfect cells differ by up to 0.04 eV, and mostly by under 0.01, so a shift of under 0.1 eV means little. Searching 61 defects again, with three times the random moves, found a lower state at 7 of their 183 stable charges (4%).", "notes": ["H has no core level."], "lines": [{"line": "O 1s", "atom": "O2", "which": "an O that is bonded to H, and is on or near a site of its own, 1.0 Å from the nearest part of the defect", "neighbours_in_r²SCAN": "1 H at 0.97 Å, 2 Ti at 2.11 Å and 2 Sr at 2.78 to 2.80 Å", "Bader_charge_in_r²SCAN_e": -1.36, "against": "the line of O on the same kind of site in the perfect crystal", "shift_eV": {"r²SCAN": 2.08, "HSE06": 2.1, "PBEsol": 1.9}, "shift_from_the_mean_line_of_all_its_sites_eV": {"r²SCAN": 2.07, "HSE06": 2.09, "PBEsol": 1.89}, "agreement_between_methods": "The three methods agree on the sign. They span 0.20 eV, or 10% of their mean size.", "parts_in_r²SCAN_eV": {"initial_state": 1.02, "screening": 1.06}, "alignment_and_images_included_in_r²SCAN_eV": -0.11, "reference_sites_in_r²SCAN": [{"is_this_atom's": true, "share": 0.67, "neighbours": "2 Ti at 1.96 Å and 4 Sr at 2.67 to 2.85 Å", "Bader_charge_e": -1.31, "shift_from_the_mean_eV": 0.0}, {"share": 0.33, "neighbours": "2 Ti at 1.96 Å and 4 Sr at 2.76 Å", "Bader_charge_e": -1.31, "shift_from_the_mean_eV": 0.01}]}, {"line": "Sr 3d", "atom": "Sr17", "which": "of the Sr at and around the defect, the one with the largest initial-state shift, which is on or near a site of its own, 3.9 Å from the nearest part of the defect", "neighbours_in_r²SCAN": "12 O at 2.67 to 2.86 Å", "Bader_charge_in_r²SCAN_e": 1.63, "against": "the line of Sr in the perfect crystal", "shift_eV": {"r²SCAN": 0.09, "HSE06": 0.09, "PBEsol": 0.1}, "agreement_between_methods": "The three methods agree that it's within 0.1 eV of zero. They span 0.01 eV.", "parts_in_r²SCAN_eV": {"initial_state": 0.09, "screening": 0.0}, "alignment_and_images_included_in_r²SCAN_eV": -0.11, "reference_sites_in_r²SCAN": [{"neighbours": "12 O at 2.67 to 2.85 Å", "Bader_charge_e": 1.63}]}], "structure_in_r²SCAN": {"shape": "One H lies between the sites, with 1 O at 0.97 Å. A 12-fold site of Sr is empty, 1.37 Å from the H.", "largest_force_eV_per_Å": 0.03, "triplet_above_the_closed_shell_at_this_structure_and_k_point_eV": 2.64, "nearest_and_most_shifted_atoms": {"columns": "atom, x, y and z (Å from the defect's middle), Bader charge (e), and initial-state shift (eV; O 1s, Sr 3d and Ti 2p) from its own site in the perfect crystal, or for one of the defect's own atoms from its reference", "rows": ["H1 -0.334 -0.334 0.499 +0.65 –", "O2 -0.821 -0.826 1.181 -1.36 +1.02", "Ti3 -2.513 0.397 1.497 +2.28 -0.07", "Ti4 0.399 -2.517 1.493 +2.28 -0.03", "O5 -1.175 1.867 1.492 -1.27 +0.04", "O6 1.874 -1.177 1.499 -1.27 +0.04", "O7 -2.573 0.430 -0.508 -1.27 +0.02", "O8 0.448 -2.579 -0.505 -1.27 +0.04", "O9 -1.111 -1.118 -2.399 -1.27 +0.07", "O10 1.673 1.672 1.564 -1.26 +0.12", "O11 -1.033 1.724 -2.516 -1.26 +0.05", "O12 3.144 0.388 -0.498 -1.26 +0.05", "O13 1.726 -1.037 -2.524 -1.26 +0.05", "O14 0.389 3.152 -0.499 -1.26 +0.05", "O15 1.797 1.795 -2.554 -1.27 +0.07", "Sr16 0.330 0.337 3.426 +1.62 +0.03", "Sr17 3.065 3.065 -0.470 +1.63 +0.09", "O18 -3.912 1.610 1.569 -1.28 +0.23", "O19 1.611 -3.916 1.584 -1.28 +0.26", "O20 0.300 3.162 3.406 -1.31 -0.09", "O21 -0.965 -3.857 -2.472 -1.31 -0.10", "O22 -3.845 -0.970 -2.488 -1.31 -0.10", "O23 -3.754 1.775 -2.570 -1.31 -0.10"]}, "primitive_cell_Å": ["-5.5178 0.0000 0.0000", "0.0000 -5.5178 0.0000", "2.7589 2.7589 3.9129"], "supercell_matrix": [[-2, 1, 0], [-1, -1, 1], [2, 1, 3]], "nearest_image_Å": 12.3}, "run_times": ["r²SCAN relaxation in VASP, with core levels and a triplet's single point (130 atoms): 861 s on 16 vCPUs (AMD EPYC).", "r²SCAN relaxation of the perfect cell in VASP, with core levels and Bader charges (130 atoms): 259 s on 16 vCPUs (AMD EPYC).", "r²SCAN single point in VASP, and its Bader charges in critic2, 2 runs (130 atoms): 224 to 336 s each on 16 vCPUs (AMD EPYC).", "r²SCAN single points without a core hole and with each, in VASP, from a semilocal warm-up, 3 runs (130 atoms): 279 to 604 s each on 16 vCPUs (AMD EPYC, Intel Xeon).", "HSE06 single point without a core hole, in VASP, from a semilocal warm-up, 2 runs (130 atoms): 1,121 to 1,361 s each on 16 vCPUs (AMD EPYC).", "HSE06 single point with a core hole, in VASP, from a semilocal warm-up, 5 runs (130 atoms): 908 to 1,293 s each on 16 vCPUs (AMD EPYC, Intel Xeon).", "PBEsol single points without a core hole and with each, in VASP, from a semilocal warm-up, 3 runs (130 atoms): 173 to 505 s each on 16 vCPUs (AMD EPYC).", "PBEsol single point without a core hole, in VASP, from a semilocal warm-up (130 atoms): 203 s on 16 vCPUs (AMD EPYC)."]}